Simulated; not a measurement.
{"formula": "Nd2Te4O11", "space_group": "C2/c", "property": "orbital make-up of the electronic states", "method": {"name": "r²SCAN, with Löwdin's projections of the states", "program": "our DFT code", "known_error": "In our tests on 61 crystals, our DFT code and VASP agreed within 0.05 eV on a centre and 1 point on a share nine times in ten, but another choice of orbitals often changes a share by 10 to 60% of itself, and typically moves a centre by 0.1 eV, or by 0.3 for an early metal's d and 0.7 for a metal's p."}, "notes": ["Our DFT code projects the states on free atoms' orbitals, made orthogonal by Löwdin's method, and our own script averages over energy, so counts and shares are approximate.", "A shell's centre is the mean energy of the middle 80% of its filled states, over all its element's atoms, and its marks are the means around their 10% and 90% points. Its count includes its share of the bonds, so a formally empty shell has one too.", "What a shell has below the lowest energy that is counted, as in the 2s bands of N, O and F, is left out, so its count can be short.", "Energies are from the valence-band top, and states are counted down to −12 eV, or −17 for Te 5s. A shell may have gaps between its marks, so its centre is a mean and needn't be a level. Weight in a distant band can pull a mark far out, and the centre too.", "The shares of the highest filled and the lowest empty state are means over any states that are degenerate with them. Those within 0.3 eV can differ, since a flatter band nearby can outweigh that state.", "The rest of the states lies in shells that aren't named, such as most elements' outer s, or in no orbital, as between the atoms. Most metals' empty p shells aren't projected on, so their neighbours' counts and shares take in part of that weight.", "The d shell of Nd is wide enough to take in part of the neighbours' states, so its weight in the filled states can be too high.", "These states are calculated without spin–orbit coupling, which would split Te 5p.", "The remaining notes are on the crystal's structure and ground state.", "Nd is calculated as trivalent, with its 4f electrons held in the core, so their moment and levels are left out. Its PAW file is pslibrary's, regenerated with an added f projector that was set by agreement with VASP.", "The gap in r²SCAN is usually too narrow, but the 4f levels that are left out, above all Pr's and Tb's, can really lie inside a wide gap, and make the real one narrower still.", "The ground state's values with spin–orbit coupling are our DFT code's without it, plus the changes that VASP finds in r²SCAN, since our DFT code can't add it with our PAW files that hold 4f electrons in the core."], "values": {"filled_shells": {"Nd 5d": {"electrons_per_atom": 1.1, "centre_eV": -3.17, "lower_mark_eV": -5.8, "upper_mark_eV": -1.3}, "Te 5s": {"electrons_per_atom": 1.3, "centre_eV": -8.06, "lower_mark_eV": -10.4, "upper_mark_eV": -0.8}, "Te 5p": {"electrons_per_atom": 1.9, "centre_eV": -4.16, "lower_mark_eV": -6.0, "upper_mark_eV": -1.2}, "O 2p": {"electrons_per_atom": 5.0, "centre_eV": -2.47, "lower_mark_eV": -5.5, "upper_mark_eV": -0.8}}, "shares_within_0.3_eV_of_the_valence_band_top_percent": {"O 2p": 71, "Te 5s": 13, "Te 5p": 10, "Nd 5d": 2, "the rest": 3}, "shares_within_0.3_eV_of_the_conduction_band_bottom_percent": {"Te 5p": 50, "O 2p": 21, "Nd 5d": 9, "Te 5s": 4, "the rest": 16}, "shares_of_the_highest_filled_state_percent": {"O 2p": 74, "Te 5s": 13, "Te 5p": 10, "the rest": 3}, "shares_of_the_lowest_empty_state_percent": {"Te 5p": 49, "O 2p": 19, "Nd 5d": 11, "Te 5s": 6, "the rest": 15}}, "structure": {"cell": {"a": 12.683, "b": 5.252, "c": 16.409, "beta": 105.47}, "sites": [["Nd", "8f", 0.1178, 0.2455, 0.0373], ["Te", "8f", 0.1189, 0.225, 0.7006], ["Te", "8f", 0.1314, 0.2202, 0.3731], ["O", "4e", 0, 0.6519, 0.25], ["O", "8f", 0.0251, 0.0929, 0.5998], ["O", "8f", 0.0728, 0.3789, 0.4535], ["O", "8f", 0.1458, 0.4489, 0.1708], ["O", "8f", 0.2075, 0.0399, 0.943], ["O", "8f", 0.252, 0.4322, 0.3729]], "relaxed_in": "r²SCAN", "starting_structure": "a measured one from the Crystallography Open Database"}, "ground_state": {"method": "r²SCAN", "program": "our DFT code", "energy_above_hull_meV_per_atom": 0, "magnetic_order_without_4f_moments": "none"}, "run_times": {"this_property": ["Our DFT code, r²SCAN single point with density of states (34 atoms, 6×6×6 k-mesh, 12×12×12 k-mesh for the density of states): 6.0 min on 16 vCPUs (AMD EPYC)."]}}